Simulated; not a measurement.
{"formula": "AgBiOF2", "space_group": "Cmcm", "property": "band gap", "method": {"name": "HSE06, without phonons or spin–orbit coupling, but for the values that name the coupling", "program": "dft", "known_error": "In our tests on 56 compounds of Tl, Pb or Bi, HSE06 without spin–orbit coupling missed the measured gap by 0.5 eV on average, and was usually too wide."}, "notes": ["The change that spin–orbit coupling makes to the gap is from HSE06 made self-consistent with it.", "In our tests on 16 gaps under 4 eV, HSE06 with the coupling was 0.2 eV narrower than measured on average, and it can be 1 eV narrower in an ionic crystal.", "Coordinates of k are in the reciprocal axes of the conventional cell."], "values": {"band_gap_eV": 2.53, "gap_type": "indirect", "valence_top_at": "zone-boundary point k = (0.5, 0.5, 0)", "conduction_bottom_at": "zone-boundary point k = (0, 1, 0)", "least_direct_gap_eV": 2.77, "least_direct_gap_at": "zone-boundary point k = (0, 1, 0)", "band_gap_with_spin_orbit_eV": 2.3, "least_direct_gap_with_spin_orbit_eV": 2.49}, "structure": {"cell": {"a": 3.524, "b": 12.057, "c": 7.267}, "sites": [["Ag", "4a", 0, 0, 0], ["Bi", "4c", 0, 0.2792, 0.25], ["O", "4c", 0, 0.8924, 0.25], ["F", "8f", 0, 0.3336, 0.5532]], "relaxed_in": "r²SCAN", "starting_structure": "a calculated one from the Open Quantum Materials Database"}, "ground_state": {"method": "r²SCAN", "program": "dft", "energy_above_hull_meV_per_atom": 28, "band_gap_eV": 1.5, "band_gap_with_spin_orbit_eV": 1.28, "magnetic_order": "none"}, "run_times": {"this_property": ["HSE06 single point with band energies (10 atoms, 108 k-points, bands at 4 k-points): 23 s on 16 vCPUs (AMD EPYC).", "HSE06 single point (10 atoms, 36 k-points): 12 s on 16 vCPUs (AMD EPYC).", "HSE06+SOC single point (10 atoms, 36 k-points): 48 s on 16 vCPUs (AMD EPYC).", "Together these used 22 vCPU-minutes."]}}